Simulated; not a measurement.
{"formula": "La5Sb2NSe", "space_group": "P4/mmm", "property": "Mössbauer parameters", "of": {"nucleus": "121Sb"}, "method": {"name": "r²SCAN+rVV10", "program": "dft", "known_error": "In our tests its isomer shifts missed 16 measured ones by 0.5 mm/s on average, and its quadrupole couplings missed 83 measured ones of various elements, three of them Sb's, by 10% in the median."}, "notes": ["The parameters are for atoms at rest. Velocities are for the γ ray of 37.13 keV. The coupling is eQVzz, for the ground level's tabulated quadrupole moment Q of −543 mb (Stone, IAEA, INDC(NDS)-0833, 2021).", "The isomer shift is against InSb, from the density at the nucleus by a straight line that is fitted to the measured shifts of 16 sites. In our tests that line put InSb itself at +0.47 mm/s, and not at zero. How well it ranks similar crystals hasn't been tested.", "Spin–orbit coupling is left out, which can move the gradients at and beside Sb. In our tests it moved some heavy elements' by next to nothing, and Bi's in Bi₂Se₃ by over half."], "caution": "Some of these results are doubtful; see the notes after them.", "structure": {"cell": {"a": 4.762, "c": 11.742}, "sites": [["La", "1a", 0, 0, 0], ["La", "2e", 0, 0.5, 0.5], ["La", "2h", 0.5, 0.5, 0.2483], ["Sb", "2g", 0, 0, 0.2847], ["N", "1d", 0.5, 0.5, 0.5], ["Se", "1c", 0.5, 0.5, 0]], "relaxed_in": "r²SCAN+rVV10", "starting_structure": "a calculated one from the Alexandria database"}, "values": {"sites": {"Sb": {"isomer_shift_mm_per_s": 1.51, "quadrupole_coupling_mm_per_s": 0.17, "Vzz_1e21_V_per_m2": -0.39, "asymmetry": 0, "Vzz_axis": "along c (towards a neighbouring La)"}}}, "ground_state": {"method": "r²SCAN+rVV10", "program": "dft", "energy_above_hull_meV_per_atom": 113, "magnetic_order": "none"}, "notes_on_the_results": {"notes": ["At Sb, a coarser mesh of k-points changes the quadrupole coupling by 0.02 mm/s.", "By Löwdin's projections, Sb's valence shell holds 1.52 s and 3.84 p electrons, of which the p orbital along the axis of Vzz holds 1.28 electrons, and the two across it 1.28 each on average. These counts move charge from anions to cations, so they compare only between sites with like neighbours, and to about 0.03 electron. In our tests an imbalance of under 0.2 electron followed the gradient poorly. In a few test crystals an s electron was worth about −19 mm/s of shift, and a p electron +1."]}, "run_times": {"this_property": ["r²SCAN+rVV10 single point with electric field gradients, 2 runs (9 atoms): 12 s (726 k-points) and 28 s (1,440 k-points) on 16 vCPUs.", "r²SCAN+rVV10 single point (9 atoms, 384 k-points): 46 s on 4 vCPUs (Intel Xeon).", "Together these used 14 vCPU-minutes."]}}